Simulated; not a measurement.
{"formula": "CsMn2V2O7Cl", "space_group": "Pma2", "property": "surface energy and band edges", "of": {"face": "(1 0 0)", "terminations": ["half a plane of Mn2Cl, with O at 1.03 Å beneath it as cut", "half a plane of Mn2Cl, with O at 1.03 Å beneath it as cut"]}, "method": {"name": "r²SCAN+U (U = 1.7 eV on Mn and 1 eV on V) on a slab, with HSE06 for the band edges that are marked so", "program": "dft", "known_error": "Magnets with a gap are untested, and on ten faces of other crystals ionisation energies were on average 0.8 eV too low in r²SCAN and 0.4 eV off in HSE06, and up to 1.7 and 1.1 too low. No slab in those tests had a U."}, "notes": ["The slab was started in the crystal's magnetic order, and no other was tried at the face.", "The moments are sizes, for each element's outermost atoms, however deep those lie. Each is within a sphere whose radius is about 0.4 of its atom's shortest bond, so a change in that bond at the face changes the value by that alone.", "The cut leaves half of one plane on each side, and a face that ends in a whole plane can have very different values.", "The cut breaks 13.6 Mn–O (2.05 to 2.16 Å), 6.8 Mn–Cl (2.56 to 2.86 Å) and 3.4 Cs–Cl (3.78 Å) bonds per nm², for the two new faces together.", "The slab's two sides end in the same planes, but their atoms may lie differently, so its energy and stress are their means, and any pair of numbers has one for each.", "With a U, the d or f electrons at a face may have several states, and no other was sought.", "The slab is bare and stoichiometric. A learned potential (PET-OMat) chose its cut and starting positions, from which r²SCAN+U relaxed it, with its middle held. A reconstruction may have been missed.", "The remaining notes are on the crystal's structure and ground state.", "In our tests on oxides of divalent Mn or Ni, the gap in r²SCAN with a U was mostly too narrow, by up to 1.8 eV.", "r²SCAN+U can choose the wrong magnetic order, or give one to a crystal that really has none."], "caution": "Some of these results are doubtful; see the notes after them.", "structure": {"cell": {"a": 14.924, "b": 5.546, "c": 5.311}, "sites": [["Cs", "2c", 0.25, 0.0393, 0], ["Mn", "2a", 0, 0, 0.4132], ["Mn", "2b", 0, 0.5, 0.0308], ["V", "4d", 0.1366, 0.5178, 0.5061], ["O", "2c", 0.25, 0.4246, 0.4539], ["O", "4d", 0.0688, 0.3259, 0.3379], ["O", "4d", 0.1139, 0.5027, 0.815], ["O", "4d", 0.1203, 0.8006, 0.4036], ["Cl", "2a", 0, 0, 0.8958]], "relaxed_in": "r²SCAN+U (U = 1.7 eV on Mn and 1 eV on V)", "starting_structure": "a calculated one from the Materials Project", "slab": {"atoms": 104, "thickness_A": 29.8, "surface_cell": {"a": 7.68, "b": 7.68, "gamma": 92.5}}}, "values": {"mean_surface_energy_J_per_m2": 0.78, "ionisation_energy_eV": [5.44, 5.46], "electron_affinity_eV": [3.25, 3.27], "ionisation_energy_hse06_eV": [6.02, 6.05], "electron_affinity_hse06_eV": [2.86, 2.88], "mean_tensile_surface_stress_averaged_over_directions_N_per_m": -0.1, "outer_atoms_move_out_from_slab_middle_A": [{"Mn": {"least": -0.74, "greatest": -0.46}, "Cl": 0.85}, {"Mn": -0.64, "Cl": 0.75}], "moment_within_spheres_of_topmost_atoms_μB": [{"Mn": 3.88}, {"Mn": 3.9}], "their_moment_within_spheres_in_the_crystal_μB": [{"Mn": 4.09}, {"Mn": 4.14}]}, "ground_state": {"method": "r²SCAN+U", "program": "dft", "energy_above_hull_meV_per_atom": 3, "magnetic_order": "antiferromagnetic"}, "notes_on_the_results": {"notes": ["Relaxing moves Mn atoms by up to 1.6 Å, so the values are of a face that has rearranged, and may no longer end as it was cut."]}, "run_times": {"this_property": ["The learned potential PET-OMat, first guess at the structure, which DFT may not use (52 atoms): 13 s on 4 vCPUs (AMD EPYC).", "The learned potential PET-OMat, screening and relaxations of candidate slabs, 5 runs: from 11 s (at most 96 atoms) to 20 min (at most 200 atoms, 11 faces) on 16 vCPUs (AMD EPYC), summing to 27 min.", "r²SCAN+U single point, 15 runs (spin-polarised): from 29 s (52 atoms, 20 k-points) to 13 min (156 atoms, 4 k-points, cell with vacuum) on 16 vCPUs, summing to 49 min.", "r²SCAN+U single point (104 atoms, 64 k-points, spin-polarised, cell with vacuum): 18 min on 32 vCPUs (Intel Xeon).", "r²SCAN+U relaxation in a fixed cell, 6 runs (spin-polarised, cell with vacuum): from 2.8 min (52 atoms, 9 k-points, 6 steps) to 16 min (156 atoms, 4 k-points, 8 steps) on 16 vCPUs (Intel Xeon), summing to 51 min.", "r²SCAN+U single point with band energies, 4 runs (spin-polarised): from 36 s (52 atoms, 8 k-points, bands at 1 k-point) to 19 min (156 atoms, 4 k-points, bands at 14 k-points, cell with vacuum) on 16 vCPUs (Intel Xeon), summing to 46 min.", "HSE06 single point with band energies (52 atoms, 8 k-points, bands at 2 k-points, spin-polarised): 2.7 min on 32 vCPUs (Intel Xeon).", "HSE06 single point, 3 runs (spin-polarised, cell with vacuum): from 2.7 min (52 atoms, 4 k-points) to 13 min (104 atoms, 2 k-points) on 16 vCPUs (Intel Xeon), summing to 27 min.", "Together these used 64 vCPU-hours.", "These runs were for 3 cuts of its faces together."]}}